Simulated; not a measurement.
{"formula": "RbSc(SeO3)2", "space_group": "P6_3mc", "property": "each d shell's own U and V, and the gap and moments with them", "method": {"name": "linear response for U and V, starting from the crystal as relaxed in r²SCAN", "program": "dft", "settings": {"element": "Sc"}, "run_in": "PBEsol+U+V", "as_run": ["The DFT code calculated U and V by linear response in PBEsol, without spin and with no atom moved, and repeated that until they were self-consistent."], "by_quantity": ["band gap: PBEsol with its own U and V"], "in_general": "U, the repulsion within a d shell, and V, that with the ligands' p shells, come from their occupations' response to shifted levels, self-consistently in PBEsol, on the ground state's structure and magnetic order. A U belongs to its functional and orbitals, here the 2+ ions'. Gaps missed measured ones by 0.7 eV on average. A 3d oxide's valence top can be falsely O p, as in LiCoO₂. The DFT code calculates the states, their responses and each U and V. Our own scripts take means, gaps and orbitals' shares from its outputs, and the middle of any V that it gives only as a range.", "caveats": ["U and V are calculated, but the orbitals on which they act were chosen here partly for giving gaps nearer to some measured ones, perhaps including this crystal's."]}, "notes": ["The DFT code calculated U and V by linear response in PBEsol, without spin and with no atom moved, and repeated that until they were self-consistent."], "structure": {"cell": {"a": 5.622, "c": 12.263}, "sites": [["Rb", "2b", "1/3", "2/3", 0], ["Sc", "2b", "1/3", "2/3", 0.3092], ["Se", "2a", 0, 0, 0.3441], ["Se", "2b", "1/3", "2/3", 0.6527], ["O", "6c", 0.1559, 0.8441, 0.4084], ["O", "6c", 0.4904, 0.5096, 0.7119]], "relaxed_in": "r²SCAN", "starting_structure": "a measured one from the Crystallography Open Database"}, "values": {"mean_U_by_linear_response_in_eV": 5.24, "mean_V_to_the_ligands_by_linear_response_in_eV": 1.39, "band_gap_by_PBEsol+U+V_in_eV": 4.81, "largest_moment_of_an_atom_by_PBEsol+U+V_in_μB": 0, "d_share_of_the_valence-band_top_by_PBEsol+U+V_in_%": 1}, "notes_on_the_results": {"notes": ["U: Sc 5.24 eV. V: Sc–O 1.55 eV at 2.09 Å and 1.23 eV at 2.11 Å.", "Raising the d levels of one Sc atom drives electrons out of its shell at 0.173 per eV with the potential held, and at 0.100 once the other electrons have responded. U is roughly the difference of those two rates' reciprocals.", "Occupations of the natural d orbitals, out of 1: Sc, 1.07 electrons, 0.17 × 2, 0.07 × 3 of each spin.", "Band gap: U and V give 4.81 eV, the same U alone gives 4.78 eV, and plain PBEsol gives 4.21 eV.", "Within 0.3 eV of the k-mesh's band edges, the valence band is 77% O p and 10% Se p, and the conduction band 42% Se p, 17% O p, 16% Sc d and 24% other orbitals. Here d is counted on the 2+ ions' orbitals, and the other orbitals are all the rest, such as s bands and the other cations' empty shells."]}, "run_times": {"this_calculation": ["PBEsol+U+V self-consistent Hubbard parameters by DFPT with ground states and bands (20 atoms, 4 k-points, 9-point q-mesh): 3.4 min on 16 vCPUs (AMD EPYC)."]}}